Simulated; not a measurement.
{"formula": "TaNbO5", "space_group": "Cc", "property": "dielectric response", "method": {"name": "r²SCAN perturbation theory, at 0 K", "program": "dft"}, "notes": ["The indices and the reflectance, at normal incidence, hold well below the gap and above the vibrations, and the polarisability is by Clausius and Mossotti's relation. A single permittivity is a mean over directions, and the single index and the reflectance follow from the mean electronic permittivity. The principal indices are listed lowest first, and the birefringence is their spread.", "Tensors have x along a and y in the plane of a and b, and a Born tensor is that of the atom at its site's listed position, with a row for each direction of the field. An element's sites are numbered in the structure's order.", "The listed frequencies are harmonic, at Γ and transverse, with each degenerate set given once. Stability away from Γ wasn't calculated.", "The static permittivity is for a cell that keeps its shape, so it leaves out any part from a piezoelectric strain.", "The values leave out spin–orbit coupling.", "The remaining notes are on the crystal's structure and ground state.", "Another structure of this formula, one from our own calculations in space group P-1, lies 47 meV per atom below the crystal.", "In a wide-gap oxide of Ti, V, Nb, Ta, Mo or W, the gap in r²SCAN is typically 0 to 15% below the measured edge of absorption, by our tests."], "caution": "Some of these results are doubtful; see the notes after them.", "structure": {"cell": {"a": 8.301, "b": 6.425, "c": 7.726, "beta": 117.77}, "sites": [["Ta", "4a", 0, 0.0145, 0], ["Nb", "4a", 0.0032, 0.4426, 0.3179], ["O", "4a", 0.0026, 0.0965, 0.2367], ["O", "4a", 0.0305, 0.2961, 0.9322], ["O", "4a", 0.2405, 0.4505, 0.3386], ["O", "4a", 0.2679, 0.0347, 0.6163], ["O", "4a", 0.4852, 0.2049, 0.0181]], "relaxed_in": "r²SCAN", "starting_structure": "a calculated one from the Alexandria database"}, "values": {"static_permittivity": 36.3, "electronic_permittivity": 5.09, "ionic_permittivity": 31.3, "refractive_index": 2.26, "principal_refractive_indices": [2.105, 2.276, 2.379], "birefringence": 0.274, "reflectance_below_the_gap": 0.149, "electronic_polarisability_Å3_per_formula_unit": 12.6, "static_permittivity_tensor": [[35.2, 0, 9.7], [0, 47.2, 0], [9.7, 0, 26.6]], "electronic_permittivity_tensor": [[5.36, 0, 0.53], [0, 5.18, 0], [0.53, 0, 4.73]], "born_charges_e": [{"site": "Ta", "mean": 8.0, "tensor": [[8.36, -1.18, 1.13], [0.15, 8.23, -0.04], [0.85, 0.53, 7.41]]}, {"site": "Nb", "mean": 6.51, "tensor": [[6.87, -0.36, 0.74], [0.38, 6.95, -0.3], [1.04, 0.77, 5.7]]}, {"site": "O1", "mean": -2.93, "tensor": [[-2.08, 0.26, 1.39], [0.17, -2.46, -0.33], [1.5, -0.63, -4.25]]}, {"site": "O2", "mean": -3.0, "tensor": [[-1.35, -0.93, 0.36], [-0.9, -5.89, 1.8], [0.26, 1.63, -1.76]]}, {"site": "O3", "mean": -3.01, "tensor": [[-6.02, -0.5, -1.75], [0.08, -1.18, -0.04], [-1.66, -0.21, -1.83]]}, {"site": "O4", "mean": -2.94, "tensor": [[-4.45, -0.66, -2.53], [-0.45, -1.24, -0.29], [-2.64, -0.34, -3.14]]}, {"site": "O5", "mean": -2.62, "tensor": [[-1.32, 0.36, 0.65], [0.69, -4.41, -1.14], [0.64, -0.71, -2.13]]}], "infrared_active_frequencies_cm-1": [70, 96, 115, 121, 140, 151, 156, 190, 191, 199, 211, 231, 236, 253, 263, 283, 284, 312, 313, 318, 346, 351, 369, 396, 404, 409, 424, 478, 515, 583, 599, 610, 613, 622, 680, 692, 886, 949, 959], "permittivity_that_each_adds": [1.74, 0.0, 3.0, 0.06, 1.46, 0.01, 2.37, 8.48, 0.45, 0.07, 2.34, 2.35, 0.21, 0.55, 0.14, 1.5, 0.03, 0.26, 0.97, 0.1, 0.01, 0.1, 0.24, 0.04, 0.09, 0.01, 0.01, 0.3, 0.64, 0.82, 1.47, 0.34, 0.5, 0.32, 0.2, 0.02, 0.02, 0.06, 0.0], "other_optical_frequencies_cm-1": [], "highest_polar_longitudinal_frequency_cm-1": 1001}, "ground_state": {"method": "r²SCAN", "program": "dft", "energy_above_hull_meV_per_atom": 50, "magnetic_order": "none"}, "notes_on_the_results": {"notes": ["The k-mesh may be coarse for the vibrations. It wasn't refined further, since a small error in their forces would change the static permittivity by under 4%.", "Of the 31.3 that the ions add to the mean permittivity, 8.48 comes from the vibration at 190 cm⁻¹ (kinetic energy 77% O, 11% Nb and 11% Ta) and 3.00 from that at 115 cm⁻¹ (64% O, 26% Nb and 10% Ta). The lowest vibration that adds 0.1 or more is at 70 cm⁻¹ (53% Ta, 35% Nb and 12% O), and adds 1.74. The polar vibrations' mean frequency, weighted by what each adds and taken over inverse squares, is 164 cm⁻¹.", "The lowest optical vibration's kinetic energy is 53% Ta, 35% Nb and 12% O, and the highest one's 100% O."], "on_the_method": {"known_error": "In our tests against measurements, in r²SCAN, electronic permittivities over 5, in transition metals' compounds, were typically 16% too high (12 crystals), and static ones from 20 to 40 were 16% off (20, mostly measured at room temperature)."}}, "run_times": {"this_property": ["r²SCAN DFPT Γ-point phonons, permittivity and Born charges with their ground state (14 atoms, 60 k-points, further k-points of its own for the field's response): 71 s on 16 vCPUs (Intel Xeon)."]}}